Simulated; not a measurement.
{"formula": "LiCaAs", "space_group": "Pnma", "property": "relaxed structure and formation energy", "method": {"name": "r²SCAN", "program": "dft", "known_error": "On compounds other than oxides and halides in our tests, it missed measured formation enthalpies by 0.06 eV per atom and volumes by 1.6% on average. Its competing phases and elements may have used any of our builds. Put on one zero, their energies agreed within 0.13 meV per atom in nine of ten, but about one magnetic run in fifty ended in another state."}, "notes": ["A learned potential took the relaxation's first steps, and DFT finished it. No distortion of lower symmetry was looked for, except any that an order of spins or orbitals brings, so the crystal may be unstable against one.", "The hull is built from a list of measured and predicted phases of these elements, in the same method. Most of those were relaxed by a learned potential and then loosely by DFT, which in a few left the potential's cell as it was.", "The formation energy is relative to bcc Li, fcc Ca and black As (not its usual form).", "The gap in r²SCAN is typically 20 to 30% too narrow, by our tests."], "structure": {"cell": {"a": 7.225, "b": 4.301, "c": 7.905}, "sites": [["Li", "4c", 0.1468, 0.25, 0.0679], ["Ca", "4c", 0.0153, 0.25, 0.6968], ["As", "4c", 0.268, 0.25, 0.3966]], "relaxed_in": "r²SCAN", "before_relaxation": {"source": "a calculated one from the Materials Project", "space_group": "Pnma", "cell": {"a": 7.233, "b": 4.314, "c": 7.877}, "sites": [["Li", "4c", 0.1485, 0.25, 0.0696], ["Ca", "4c", 0.0139, 0.25, 0.6981], ["As", "4c", 0.2688, 0.25, 0.3982]]}}, "values": {"formation_energy_eV_per_atom": -1.233, "energy_above_hull_meV_per_atom": 0, "cohesive_energy_eV_per_atom": 3.41, "band_gap_eV": 1.55, "gap_is_direct": true, "least_direct_gap_eV": 1.55, "density_g_per_cm3": 3.3, "volume_Å3_per_atom": 20.47, "magnetic_order": "none", "dimensions_of_bonding": 3, "is_polar": false, "nearest_neighbours_Å": {"Li–As": 2.61, "Ca–As": 2.99}, "neighbours": {"Li": "4 As (2 at 2.61, 1 at 2.74 and 1 at 2.75 Å) [LiAs₄ tetrahedron, angles 103 to 115°]", "Ca": "5 As (1 at 2.99, 2 at 3.06 and 2 at 3.09 Å) and 3 Li (2 at 3.07 and 1 at 3.08 Å) [1 more As at 3.68 Å]", "As": "4 Li (2 at 2.61, 1 at 2.74 and 1 at 2.75 Å) and 5 Ca (1 at 2.99, 2 at 3.06 and 2 at 3.09 Å)"}, "shortest_distances_of_other_pairs_Å": {"Li–Li": 3.21, "Ca–Ca": 3.71}, "lowest_mixture_of_other_formulas": [{"formula": "Li4CaAs2", "space_group": "R-3m", "share_of_atoms": 0.583, "formation_energy_eV_per_atom": -0.992, "structure_is_from": "OQMD"}, {"formula": "Ca3As2", "space_group": "Pnma", "share_of_atoms": 0.417, "formation_energy_eV_per_atom": -1.376, "structure_is_from": "our own calculations"}], "energy_above_that_mixture_meV_per_atom": -81}, "notes_on_the_results": {"notes": ["Through its 4 As, Li shares edges with 2 Li and 6 Ca, and corners with 8 Li (Li–As–Li 111 to 124°) and 8 Ca. Through its 5 As, Ca shares edges with 6 Li and 6 Ca, and corners with 8 Li and 8 Ca (Ca–As–Ca 135 to 136°).", "Learned potentials relaxed some other structures of this formula and put them higher, and DFT didn't calculate them. The nearest are in space groups F-43m and P-6m2, and are estimated to lie about 95 and 160 meV per atom higher.", "The relaxed crystal is itself among the listed phases, one from the Materials Project, and the Materials Project or the COD lists a sample in its space group.", "No moments survive from a start with parallel spins.", "The band gap is direct, at Γ."]}, "run_times": {"relaxation_and_ground_state": ["r²SCAN single point, 2 runs (12 atoms): 14 s (160 k-points) and 17 s (54 k-points, spin-polarised) on 4 vCPUs (AMD EPYC).", "r²SCAN relaxation (12 atoms, 54 k-points, 6 steps): 19 s on 4 vCPUs (AMD EPYC).", "r²SCAN single point with band energies, 2 runs (12 atoms, 54 k-points): 12 s (bands at 15 k-points) and 20 s (bands at 68 k-points) on 4 vCPUs (AMD EPYC).", "Together these used 5.5 vCPU-minutes."]}}